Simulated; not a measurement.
{"formula": "SrGaAlS4", "space_group": "P4/nbm", "property": "point defect", "of": {"defect": "interstitial H"}, "method": {"name": "r²SCAN supercell at one k-point, searched from several starting structures in PBEsol, corrected for its size, and set against HSE06's band edges", "program": "VASP 6.6.1, with our DFT code for the band edges and the permittivity, and pydefect 0.10.1 for the correction", "known_error": "Hydrogen's levels were 0.07 eV from measured ones on average in eight semiconductors, though in wide gaps it came out deep where a shallow state is also seen; formation energies were 0.5 eV off for Schottky and Frenkel pairs, nearly all in halides, and a like calculation of neutral oxygen vacancies was 0.8 eV off."}, "notes": ["Charges from +1 to −1 were calculated, in a supercell of 56 atoms whose images lie 11.9 Å apart. There, at one mean-value k-point, away from Γ, VASP relaxed nine defect structures with PBEsol, and then, with r²SCAN, the best at each charge that the defect held. A relaxation stops, often at its first step in the second functional, once it is predicted to gain under 4 meV more in the first or 8 meV in the second, and that gain is counted. One that runs out of steps may have up to 50 meV left. The size correction (after Kumagai and Oba) uses a static permittivity of 7.9 to 9.5 by axis.", "Only its likeliest places were calculated, so a lower one may have been missed. Only the nearest neighbours are listed, so longer bonds may be left out. HSE06 often makes so wide a gap too narrow, by a few tenths of an eV or, in the widest, by over 2 eV, so levels may lie further from one edge or both than is given, and one just inside the true gap may be missed. The edges' error also passes into the formation energies of charged states, and of those with a shallow or localised carrier.", "The remaining notes are on the crystal's structure and ground state.", "The gap in r²SCAN is typically 20 to 30% too narrow, by our tests."], "values": {"host_band_gap_eV": 3.74, "stable_charges": [1, -1], "transition_levels": [{"charges": "+1/-1", "above_valence_band_eV": 2.59, "below_conduction_band_eV": 1.15}], "formation_energy_with_fermi_level_at_valence_band_top_eV": {"+1": -0.22, "0": 2.81, "-1": 4.96}, "formation_energy_with_fermi_level_in_mid_gap_eV": 1.65, "growth_for_these_energies": {"favours_the_defect": "most", "chemical_potentials_from_elements_at_0_K_eV": {"H": -0.71}, "in_equilibrium_with": ["H₂ gas at 1000 K and 1 bar"]}, "capture_of_a_carrier": {"charge_before": -1, "captures": "hole", "zero_phonon_line_eV": 2.14, "relaxation_energy_eV": 1.13, "mean_phonon_energy_meV": 16, "huang_rhys_factor": 70.5, "classical_barrier_to_nonradiative_capture_eV": 0.23, "emission_peak_if_radiative_eV": 1.01, "emission_width_at_300_K_eV": 0.58}}, "structure": {"origin_choice": 2, "cell": {"a": 7.487, "c": 5.948}, "sites": [["Sr", "2a", 0.25, 0.25, 0], ["Ga", "2d", 0.75, 0.25, 0.5], ["Al", "2c", 0.75, 0.25, 0], ["S", "8m", 0.0873, 0.9127, 0.2445]], "relaxed_in": "r²SCAN", "starting_structure": "a calculated one, made by putting other elements into a structure from the Materials Project or the Crystallography Open Database and relaxing it with the learned potential PET-OMat"}, "ground_state": {"method": "r²SCAN", "program": "our DFT code", "energy_above_hull_meV_per_atom": 21, "magnetic_order": "none"}, "notes_on_the_results": {"notes": ["Aligned by the mean electrostatic potential, HSE06's valence-band top lies 0.42 eV below r²SCAN's, and its conduction-band bottom 0.22 eV above r²SCAN's, whose gap is 3.11 eV with the supercell's settings. Unless it is said below, a deep level stays put while those edges move, so its depth changes by that edge's shift.", "The level (+1/−1) takes more than one electron at once (negative U), and there the charge 0 lies 0.45 eV higher.", "At a charge of +1, it has 1 S at 1.32 Å. At a charge of −1, it has 2 Sr at 2.34 Å.", "At a charge of −1 the defect can capture a hole from the valence-band top, which frees 2.14 eV. The atoms then move, by 8.3 amu^½ Å in mass-weighted distance, and give 1.13 eV to phonons, so the emission peaks at 1.01 eV. Of that relaxation, 0.18 eV is the correction for the cell's size, mostly for the ions' polarisation beyond it. The motion and its forces are only those within the cell. By the forces that set off that motion, the phonons' mean energy is 16 meV, and so the Huang–Rhys factor is 71. That makes the band 0.32 eV wide at half its height in the cold, and 0.58 eV at 300 K. The two states' parabolas cross 0.23 eV up, which is the classical barrier to capture without light. Any error in HSE06's gap passes into these energies. This capture is at the level (0/−1), 2.14 eV above the valence-band top and 1.60 eV below the conduction-band bottom. That isn't among the levels above, since the state at a charge of 0 misses being stable by 0.45 eV where it comes nearest. In that state, with one unpaired electron and 79% of the atoms' spin on one H, it has 2 Sr at 2.94 Å and 8 S at 3.19 Å. Stiff modes rule the phonons' mean energy, so the Huang–Rhys factor is a lower bound. In our tests in GaN, this method's emission peaks were 0.15 to 0.9 eV too low.", "H₂ is taken as no richer than at 1000 K and 1 bar, and all else is at 0 K. Steam and hydrogen's other gaseous compounds are counted only as solids at 0 K, so in a crystal that hydrogen reduces easily the true formation energy is higher. With the Fermi level less than 0.22 eV above the valence-band top its energy is below zero, so it would form until it had pushed the Fermi level back."]}, "run_times": {"this_property": ["Our DFT code, r²SCAN single point (14 atoms, 36 k-points): 10 s on 4 vCPUs (AMD EPYC).", "Our DFT code, HSE06 single point with band energies (14 atoms, 16 k-points, bands at 2 k-points): 41 s on 16 vCPUs (AMD EPYC).", "Our DFT code, r²SCAN single point with band energies (14 atoms, 54 k-points, bands at 4 k-points): 9 s on 4 vCPUs (AMD EPYC).", "Our DFT code, r²SCAN DFPT Γ-point phonons, permittivity and Born charges with their ground state (14 atoms, 36 k-points, further k-points of its own for the field's response): 23 s on 16 vCPUs (AMD EPYC).", "pydefect, finite-size charge corrections, 17 runs: 2 to 4 s each on 4 vCPUs (Intel Xeon), summing to 37 s.", "Its runs, timed or not, include those on the perfect crystal, and any on an element, but not those behind its hull of competing phases."]}}